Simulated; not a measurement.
{"formula": "NiAuTe2", "space_group": "R-3m", "property": "plasma frequency and Fermi velocity", "method": {"name": "r²SCAN+rVV10", "program": "The DFT code and BoltzTraP2 26.3.1", "known_error": "In our tests on 28 metals, its plasma frequencies missed the measured ones by 13% in the median and were mostly too high, most of all in the magnets Fe and FeSn, at 1.7 and 2.6 times the measured."}, "notes": ["BoltzTraP2 interpolated the bands from 786 irreducible k-points. The sums over the Fermi surface are at 300 K, without spin–orbit coupling. The plasma frequency is Drude's, unscreened. All electrons are taken to have one mean free path λ, which isn't calculated. Correlations that make electrons heavier are left out.", "These are the figures of the magnetic order that is given, and can change much with that order.", "The remaining notes are on the crystal's structure and ground state.", "r²SCAN+rVV10 can give a metal moments that are too large, or that the real one lacks, and can choose the wrong order."], "values": {"plasma_frequency_eV": 3.38, "rms_fermi_velocity_1e5_m_per_s": 6.53, "resistivity_times_mean_free_path_1e-16_ohm_m2": 28.8, "lowest_plasma_frequency_eV": 0.99, "highest_plasma_frequency_eV": 4.08, "resistivity_times_mean_free_path_along_best_axis_1e-16_ohm_m2": 19.9, "resistivity_times_mean_free_path_along_worst_axis_1e-16_ohm_m2": 281}, "structure": {"cell": {"a": 3.788, "c": 23.794}, "sites": [["Ni", "3a", 0, 0, 0], ["Au", "3b", 0, 0, 0.5], ["Te", "6c", 0, 0, 0.3915]], "relaxed_in": "r²SCAN+rVV10", "starting_structure": "a calculated one from the Alexandria database"}, "ground_state": {"method": "r²SCAN+rVV10", "program": "dft", "energy_above_hull_meV_per_atom": 123, "magnetic_order": "antiferromagnetic"}, "notes_on_the_results": {"notes": ["The plasma frequency is 4.08 eV in the ab plane and 0.99 along c, with a root mean square of 3.38. On their own k-mesh, these sums have 0.25 states per eV and atom at the Fermi level.", "The resistivity times λ is 19.9 × 10⁻¹⁶ Ω m² in the ab plane and 281 along c, with a harmonic mean of 28.8."]}, "run_times": {"this_property": ["r²SCAN+rVV10 single point with band energies, 8 runs (8 atoms, 578 k-points, spin-polarised): from 16 s (bands at 44 k-points) to 39 s (bands at 320 k-points) on 16 vCPUs (AMD EPYC), summing to 4.1 min.", "BoltzTraP2, band interpolation and Boltzmann transport, 4 runs (8 atoms, 16 bands): from 7 s (44 irreducible k-points) to 15 s (786 irreducible k-points) on 4 vCPUs (AMD EPYC), summing to 38 s.", "Together these used 68 vCPU-minutes."]}}